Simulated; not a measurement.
{"formula": "K4La3US8", "space_group": "R-3m", "property": "Bader charges", "method": {"name": "r²SCAN+rVV10, with Bader's analysis of the density", "program": "our DFT code", "known_error": "In our tests on over 100 crystals, our DFT code's and VASP's mean charges of an element differed by 0.01 e in the median, and by about 0.3 e at most, in perchlorates, where our DFT code's match a calculation with all the electrons."}, "notes": ["A Bader charge is not an oxidation state: in a salt it's usually smaller, and in an alloy it also counts how the atoms share the space.", "Our own script averages the atoms' charges, and gives any maximum of the density on a bond between two like atoms of a non-metal or metalloid to those atoms.", "The values leave out spin–orbit coupling.", "The remaining notes are on the crystal's structure and ground state.", "A partly filled 5f shell has several states in r²SCAN, and a calculation can end in one that is up to 0.1 eV per atom above the lowest, with another gap and another ranking of the magnetic orders.", "The ground state's moments on uranium are the spins alone, without the orbital moments that spin–orbit coupling brings. The real moments on uranium, and their order, may be quite different, or they may vanish.", "r²SCAN puts the filled 5f levels of uranium too high and the empty ones too low, so the real gap may be much wider than r²SCAN's.", "With spin–orbit coupling a gap in r²SCAN+rVV10 is usually too narrow, so it needn't be nearer the real one than the gap without.", "r²SCAN+rVV10 can choose the wrong magnetic order, or give one to a crystal that really has none."], "caution": "The crystal's structure or ground state is in some doubt; see the notes after the results.", "values": {"mean_charges_e": {"K": 0.81, "La": 1.9, "U": 1.97, "S": -1.36}, "mean_basin_volumes_Å3": {"K": 21.3, "La": 21.5, "U": 21.9, "S": 35.1}}, "structure": {"cell": {"a": 8.475, "c": 21.807}, "sites": [["K", "3a", 0, 0, 0], ["K", "9e", 0.5, 0, 0], ["La", "9d", 0.5, 0, 0.5], ["U", "3b", 0, 0, 0.5], ["S", "6c", 0, 0, 0.2378], ["S", "18h", 0.1634, 0.8366, 0.5702]], "relaxed_in": "r²SCAN+rVV10", "starting_structure": "a calculated one from the Alexandria database"}, "ground_state": {"method": "r²SCAN+rVV10", "program": "our DFT code", "energy_above_hull_meV_per_atom": 4, "magnetic_order": "antiferromagnetic", "kind_of_order_is_decided_in_this_method": false}, "notes_on_the_results": {"notes": ["The remaining notes are on the crystal's structure and ground state.", "The magnetic order is undecided, since the lowest states are too close to rank with confidence. The spins lie 8.5 Å or more apart and hardly couple, so they would be paramagnetic at all but the lowest temperatures.", "The gap depends on the order: in r²SCAN+rVV10 and on the same k-points, another state, with a net moment of 3.0 μB per formula unit, has a gap that is 0.10 eV narrower.", "The ground state's band edges weren't searched for again with spin–orbit coupling, so its gap with that may be too wide."]}, "run_times": {"this_property": ["Our DFT code, r²SCAN+rVV10 single point with Bader charges (32 atoms, 64 k-points, spin-polarised): 4.9 min on 16 vCPUs (Intel Xeon)."]}}